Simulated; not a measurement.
{"material": "amorphous SiO₂/largely crystalline HfO₂ with an oxide layer of 50% U and 50% Zr", "family": "dipole layers between amorphous silica and largely crystalline hafnia", "design": {"dopant": "U", "codopant": "Zr", "share": 50}, "added_cations_1e14_per_cm2": {"U": 3.63, "Zr": 3.63}, "method": "Learned potentials made this structure. NEP89 quenched the two films, and PET-MAD relaxed them, and then, with every mass set to 25 u, melted the middle of the stack at 5000 K, held it at 3200 K for 4.5 ps, cooled it to 1400 K in 9 ps and then to 100 K, and relaxed it. r²SCAN at 500 eV (PAW, Γ point, dipole correction) then relaxed it for up to 12 steps, towards 0.12 eV/Å. Atoms tagged 0 stayed where the potentials put them, and those tagged 2 moved as one body. The undoped stacks' and crystalline oxides' values were calculated beforehand in the DFT code, with the same PAW files. A threshold shift is the vacuum step of a blank, which is the same stack with a layer of HfO₂, less this stack's.", "check_against_measurements": "This method missed its check: for six elements, differences between mean shifts were 0.32 V off, where 0.25 was allowed and predicting no change gives 0.44. That supports a large change's direction, and not its size. The other quantities are unchecked. No measured shift was compared for U. No measured shift was compared for Zr.", "limits": "There is no silicon channel, gate metal or fixed charge, and the layer was put at the interface by hand. The potentials have no explicit long-range electrostatics. PET-MAD's energies favour large dipoles more than r²SCAN's do, so it probably exaggerates differences between layers. The slab's free faces can set its gap. The melt's height is fixed by an assumed volume for each oxide, which the added thickness mostly repeats.", "note": "This is one small glass. Its step scatters from glass to glass by 0.6 to 1.2 V, depending on the layer, so only the mean of many is a prediction. A state's shares are as the DFT code divides it among the atoms, and another division would give other shares.", "zero_of_the_shifts": "The blank only adds HfO₂ to HfO₂, which should shift nothing, yet its vacuum step lies 0.26 ± 0.05 V from that of the stack with no layer, for an unknown cause. So the zero of these shifts is unsure by about that much, and those from the blank were mostly more negative than the measured ones. This layer's mean shift is negative from the blank and positive from the stack with no layer, so the calculation doesn't show which way it moves a threshold.", "threshold_shift_of_all_cells_V": {"mean": -0.184, "standard_error": 0.067, "cells": 123, "mean_from_the_stack_with_no_layer": 0.084}, "r2SCAN": {"vacuum_step_hafnia_less_silica_eV": -0.786, "slab_gap_eV": 1.405, "highest_filled_state_shares": {"O": 0.95, "Si": 0.0, "Hf": 0.05, "Zr": 0.0, "U": 0.0}, "lowest_empty_state_shares": {"O": 0.11, "Si": 0.0, "Hf": 0.01, "Zr": 0.0, "U": 0.88}, "threshold_shift_V": -0.891, "largest_force_left_eV_per_angstrom": 0.07, "dopants": {"U": {"effective_coordination_number": 4.52, "oxygen_bond_angstrom": 2.019, "share_of_its_oxygens_on_Si": 0.0, "share_of_its_oxygens_on_Hf": 0.74}, "Zr": {"effective_coordination_number": 4.86, "oxygen_bond_angstrom": 2.047, "share_of_its_oxygens_on_Si": 0.39, "share_of_its_oxygens_on_Hf": 0.5}}, "Si_O_Si_bridges": 45, "oxygens_on_one_Si": 6, "O_O_bonds": 0}, "structure_from_the_learned_potentials": {"cell_angstrom": [10.5, 10.5, 30.0], "elements": "O O O O Si O O Si Si Si O O Si O O O O Si Si O O O O O Si Si O Si O O O O O Si Si Si O Si Si Si Si O O O O O O Si O O O O O O O O O O Si Si Si O O Si O O Si O O O Si O O O Hf O O Hf O O O Hf O O Hf O Hf Hf O O O O Hf Hf Hf O O O Hf Hf O O O O O O O Hf Hf Hf Hf O O Hf Hf O O O O Hf O O Hf Hf O Hf O Hf O O O Hf O O O O O O Hf O O O O O O O Zr U O O O O O O O O Zr O O Zr O O O O U Zr O O O O U U", "tags": "0100101111100111011011101001101010000000011100100110101000010000011011102121121212222122211211122112222222111111122211111211211212121212222212111111111111111111111111111111", "positions_angstrom": [[6.782, 2.084, 7.567], [9.45, 8.446, 10.911], [2.41, 1.189, 8.364], [6.141, 0.869, 5.327], [1.313, 5.772, 12.192], [6.708, 7.78, 6.595], [4.702, 7.66, 11.893], [9.256, 2.409, 11.202], [9.985, 4.995, 9.814], [6.151, 8.372, 11.87], [7.818, 8.86, 16.204], [4.824, 8.987, 5.448], [7.979, 6.825, 7.014], [4.725, 1.898, 11.836], [4.783, 5.885, 10.142], [0.794, 5.181, 10.769], [10.348, 5.186, 8.249], [2.722, 0.305, 9.703], [8.438, 7.54, 9.99], [9.706, 1.882, 7.969], [2.322, 1.399, 10.828], [0.686, 9.782, 12.473], [8.823, 6.003, 10.34], [5.014, 4.557, 7.764], [5.334, 0.609, 11.051], [10.426, 5.354, 6.634], [1.465, 5.712, 6.182], [1.118, 3.139, 13.175], [2.036, 9.37, 9.457], [2.702, 5.34, 8.459], [9.389, 3.536, 10.059], [10.083, 3.88, 6.077], [0.04, 2.489, 12.18], [9.359, 0.531, 8.804], [7.016, 2.098, 5.954], [4.957, 0.007, 6.055], [5.346, 5.989, 5.505], [6.513, 0.741, 8.424], [1.21, 9.049, 8.087], [5.143, 7.518, 6.115], [9.977, 2.309, 6.423], [6.953, 7.952, 10.502], [0.878, 3.939, 16.643], [0.765, 4.751, 13.434], [9.336, 6.486, 6.138], [7.905, 10.429, 8.442], [4.206, 10.37, 10.159], [2.366, 6.455, 7.332], [0.948, 1.643, 6.088], [6.018, 1.875, 21.007], [6.3, 1.235, 9.929], [7.331, 5.355, 7.203], [0.655, 7.178, 12.478], [8.602, 1.874, 5.614], [3.762, 3.555, 10.002], [1.222, 7.476, 7.878], [6.362, 3.542, 5.554], [3.753, 7.246, 6.978], [2.174, 0.802, 6.768], [4.477, 6.062, 11.755], [5.979, 4.816, 6.484], [10.334, 9.829, 8.363], [5.356, 10.391, 7.653], [4.13, 4.898, 9.08], [1.809, 9.721, 6.74], [2.918, 5.852, 12.135], [3.35, 2.6, 11.249], [3.577, 0.885, 5.948], [9.327, 0.997, 10.373], [3.783, 2.849, 16.051], [10.215, 8.501, 12.388], [8.545, 7.534, 8.333], [7.672, 5.712, 22.846], [1.217, 10.28, 19.98], [2.42, 6.831, 23.143], [2.357, 7.02, 21.061], [6.411, 2.662, 14.879], [9.422, 1.579, 23.144], [9.654, 6.917, 15.856], [7.67, 8.238, 22.654], [1.17, 2.253, 14.49], [4.17, 4.247, 24.243], [4.162, 2.99, 22.66], [5.92, 8.203, 24.606], [2.42, 1.582, 23.144], [8.9, 0.958, 17.092], [5.922, 6.829, 23.138], [4.169, 9.496, 24.241], [2.423, 5.397, 24.673], [9.101, 3.022, 15.586], [6.437, 6.563, 16.358], [0.667, 8.237, 22.657], [7.539, 8.335, 20.282], [4.139, 2.036, 20.352], [2.456, 10.182, 18.22], [5.923, 5.395, 24.667], [0.668, 2.988, 22.662], [1.344, 8.852, 15.259], [6.207, 9.56, 17.34], [5.921, 1.58, 23.143], [9.421, 2.952, 24.615], [2.418, 8.204, 24.612], [5.92, 0.144, 24.669], [2.421, 0.146, 24.671], [4.17, 0.465, 22.851], [7.67, 2.987, 22.659], [9.412, 4.179, 20.536], [0.209, 1.824, 16.417], [7.64, 3.044, 20.562], [0.837, 8.432, 20.469], [4.085, 7.328, 20.022], [7.426, 9.943, 19.018], [8.113, 6.966, 18.956], [0.67, 9.493, 24.242], [7.671, 9.492, 24.24], [9.421, 0.142, 24.671], [7.922, 2.251, 18.848], [0.311, 1.958, 18.613], [9.396, 1.657, 20.933], [10.027, 9.04, 16.033], [8.73, 4.834, 17.529], [7.671, 0.463, 22.853], [9.399, 0.393, 19.075], [7.525, 2.492, 16.837], [9.42, 8.201, 24.609], [0.591, 2.808, 20.41], [6.077, 1.127, 17.177], [7.672, 4.246, 24.239], [5.734, 8.04, 18.691], [9.42, 5.395, 24.669], [2.854, 5.743, 16.33], [0.671, 4.244, 24.246], [0.424, 7.212, 18.745], [5.919, 2.955, 24.611], [2.586, 3.268, 12.486], [0.671, 0.461, 22.851], [0.673, 5.71, 22.853], [2.419, 2.954, 24.616], [9.422, 6.829, 23.14], [4.162, 8.24, 22.657], [9.67, 6.857, 21.013], [4.17, 5.714, 22.852], [1.198, 4.517, 19.407], [6.051, 3.97, 17.328], [3.461, 3.099, 18.766], [6.806, 7.778, 13.196], [6.912, 3.87, 13.419], [6.473, 5.732, 18.102], [9.381, 9.258, 20.399], [6.037, 9.994, 11.96], [2.311, 2.02, 21.071], [3.892, 0.437, 19.434], [0.151, 9.733, 17.782], [7.952, 2.768, 12.12], [9.277, 8.436, 13.726], [2.743, 8.374, 19.005], [1.493, 10.472, 14.169], [4.184, 9.838, 17.077], [3.402, 0.604, 13.986], [9.807, 4.917, 15.736], [8.104, 5.25, 14.342], [5.458, 5.044, 12.583], [4.235, 5.744, 18.832], [5.921, 7.216, 21.033], [9.92, 5.709, 19.306], [7.815, 7.348, 14.779], [2.029, 0.858, 16.571], [10.194, 0.31, 15.077], [5.683, 10.194, 15.111], [6.742, 4.701, 19.813], [4.568, 1.13, 15.545], [2.935, 4.407, 17.489]]}, "structure_after_r2SCAN": {"cell_angstrom": [10.5, 10.5, 30.0], "elements": "O O O O Si O O Si Si Si O O Si O O O O Si Si O O O O O Si Si O Si O O O O O Si Si Si O Si Si Si Si O O O O O O Si O O O O O O O O O O Si Si Si O O Si O O Si O O O Si O O O Hf O O Hf O O O Hf O O Hf O Hf Hf O O O O Hf Hf Hf O O O Hf Hf O O O O O O O Hf Hf Hf Hf O O Hf Hf O O O O Hf O O Hf Hf O Hf O Hf O O O Hf O O O O O O Hf O O O O O O O Zr U O O O O O O O O Zr O O Zr O O O O U Zr O O O O U U", "tags": "0100101111100111011011101001101010000000011100100110101000010000011011102121121212222122211211122112222222111111122211111211211212121212222212111111111111111111111111111111", "positions_angstrom": [[6.782, 2.084, 7.567], [9.447, 8.516, 10.839], [2.41, 1.189, 8.364], [6.141, 0.869, 5.327], [1.309, 5.825, 12.111], [6.708, 7.78, 6.595], [4.721, 7.75, 11.872], [9.239, 2.436, 11.131], [9.965, 5.012, 9.797], [6.189, 8.42, 11.808], [8.055, 8.884, 16.084], [4.824, 8.987, 5.448], [7.979, 6.825, 7.014], [4.761, 1.948, 11.813], [4.742, 5.934, 10.117], [0.798, 5.169, 10.725], [10.348, 5.186, 8.249], [2.738, 0.302, 9.701], [8.439, 7.569, 9.968], [9.706, 1.882, 7.969], [2.352, 1.406, 10.83], [0.845, 9.772, 12.274], [8.833, 6.039, 10.359], [5.014, 4.557, 7.764], [5.361, 0.639, 11.05], [10.426, 5.354, 6.634], [1.465, 5.712, 6.182], [1.177, 3.166, 13.012], [2.06, 9.366, 9.443], [2.702, 5.34, 8.459], [9.341, 3.561, 9.991], [10.083, 3.88, 6.077], [0.04, 2.562, 12.078], [9.359, 0.531, 8.804], [7.016, 2.098, 5.954], [4.957, 0.007, 6.055], [5.346, 5.989, 5.505], [6.513, 0.741, 8.424], [1.21, 9.049, 8.087], [5.143, 7.518, 6.115], [9.977, 2.309, 6.423], [6.941, 7.992, 10.421], [1.052, 4.0, 16.322], [0.795, 4.769, 13.362], [9.336, 6.486, 6.138], [7.905, 10.429, 8.442], [4.222, 10.386, 10.177], [2.366, 6.455, 7.332], [0.948, 1.643, 6.088], [6.253, 2.052, 20.643], [6.304, 1.263, 9.916], [7.331, 5.355, 7.203], [0.558, 7.171, 12.412], [8.602, 1.874, 5.614], [3.824, 3.521, 9.922], [1.222, 7.476, 7.878], [6.362, 3.542, 5.554], [3.753, 7.246, 6.978], [2.174, 0.802, 6.768], [4.461, 6.16, 11.72], [5.979, 4.816, 6.484], [10.334, 9.829, 8.363], [5.356, 10.391, 7.653], [4.13, 4.898, 9.08], [1.809, 9.721, 6.74], [2.897, 5.991, 12.101], [3.4, 2.614, 11.179], [3.577, 0.885, 5.948], [9.329, 1.002, 10.365], [3.871, 3.137, 15.725], [10.263, 8.581, 12.274], [8.545, 7.534, 8.333], [7.904, 5.896, 22.474], [1.44, 10.419, 19.718], [2.652, 7.015, 22.771], [2.57, 7.183, 20.689], [6.498, 2.776, 14.708], [9.654, 1.764, 22.772], [9.852, 6.941, 15.566], [7.902, 8.422, 22.282], [1.353, 2.228, 14.263], [4.402, 4.432, 23.871], [4.394, 3.175, 22.288], [6.153, 8.388, 24.234], [2.652, 1.766, 22.772], [8.989, 1.05, 16.788], [6.154, 7.014, 22.766], [4.402, 9.681, 23.869], [2.655, 5.581, 24.301], [9.293, 3.091, 15.302], [6.502, 6.659, 16.047], [0.899, 8.422, 22.285], [7.709, 8.541, 19.963], [4.37, 2.152, 19.989], [2.618, 10.346, 17.976], [6.156, 5.58, 24.294], [0.901, 3.172, 22.29], [1.556, 8.863, 15.036], [6.448, 9.783, 17.065], [6.154, 1.764, 22.771], [9.653, 3.137, 24.242], [2.65, 8.388, 24.24], [6.153, 0.328, 24.297], [2.654, 0.33, 24.298], [4.402, 0.649, 22.479], [7.902, 3.172, 22.287], [9.637, 4.361, 20.148], [0.378, 1.855, 16.157], [7.842, 3.246, 20.233], [1.044, 8.556, 20.104], [4.274, 7.54, 19.677], [7.57, 10.179, 18.782], [8.285, 7.13, 18.664], [0.902, 9.677, 23.87], [7.903, 9.676, 23.868], [9.654, 0.327, 24.299], [8.171, 2.428, 18.541], [0.512, 2.079, 18.294], [9.622, 1.845, 20.588], [10.239, 9.062, 15.804], [8.889, 4.955, 17.227], [7.904, 0.647, 22.48], [9.545, 0.576, 18.788], [7.703, 2.656, 16.572], [9.652, 8.385, 24.237], [0.831, 2.99, 20.059], [6.159, 1.384, 17.014], [7.904, 4.43, 23.867], [5.934, 8.224, 18.338], [9.652, 5.579, 24.296], [2.907, 5.936, 16.09], [0.904, 4.429, 23.874], [0.575, 7.36, 18.289], [6.152, 3.14, 24.239], [2.614, 3.406, 12.316], [0.904, 0.646, 22.479], [0.905, 5.894, 22.481], [2.652, 3.139, 24.244], [9.655, 7.013, 22.768], [4.394, 8.424, 22.285], [9.981, 6.971, 20.618], [4.402, 5.898, 22.48], [1.418, 4.679, 19.016], [6.227, 4.169, 17.042], [3.711, 3.186, 18.39], [6.922, 7.778, 13.06], [6.951, 3.993, 13.259], [6.617, 5.916, 17.834], [9.58, 9.387, 20.014], [6.099, 10.037, 11.942], [2.542, 2.2, 20.693], [4.124, 0.481, 19.207], [0.364, 9.986, 17.474], [7.932, 2.784, 12.027], [9.362, 8.627, 13.629], [2.871, 8.497, 18.609], [1.706, 10.468, 13.94], [4.391, 10.051, 16.8], [3.652, 0.555, 13.827], [10.044, 4.964, 15.346], [8.227, 5.317, 14.118], [5.431, 5.133, 12.532], [4.435, 5.935, 18.505], [6.125, 7.371, 20.652], [10.091, 5.856, 18.89], [7.954, 7.4, 14.636], [2.292, 0.993, 16.285], [10.412, 0.314, 14.849], [6.016, 10.397, 14.983], [6.921, 4.878, 19.534], [4.702, 1.247, 15.378], [3.112, 4.523, 17.144]]}, "run_times": ["melt and quench of 2 cells with the learned potential PET-MAD, 64 runs (172 atoms): 4,223 to 6,069 s each on 4 vCPUs (AMD EPYC).", "r²SCAN relaxation, 127 runs (172 atoms): 439 to 5,403 s each on 16 vCPUs (AMD EPYC, Intel Xeon).", "HSE06 single point, 4 runs (172 atoms): 706 to 1,193 s each on 16 vCPUs (AMD EPYC, Intel Xeon)."]}